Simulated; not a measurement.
{"material": "Cmcm Pd₃S(001) on Pbcn W₂C(010)", "family": "joints between two conductors", "design": {"substrate": "W2C", "film": "Pd3S", "fit": 1}, "method": "One abrupt interface between two stoichiometric slabs in vacuum, at 0 K, with the film strained to the substrate. Indices are on the axes of each space group's standard setting. Each crystal was relaxed beforehand in r²SCAN+rVV10 in VASP. The learned potential PET-MAD ranked its faces and endings, and with D3 chose the arrangement, and but for magnetic metals and some other magnets set the film's thinning and inner displacements and each slab's far face, which DFT holds as they are. r²SCAN+rVV10 in our DFT code (PAW, 480 eV, dipole correction) relaxed up to 6 Å on each side of the interface, and the same atoms of each slab alone, for up to three pairs of endings. The values are those of the pair with the highest work of separation less the cost of its two cuts, which is the potential's less what the bare slabs gain in DFT.", "check_against_measurements": {"summary": "The works were compared with published values for 30 pairs. The 6 pairs of solid elements, whose values rest on estimated surface energies, were 0.27 J/m² off (root mean square), but the 24 of a metal on a carbide, nitride or boride, mostly measured as liquid drops and then raised by 28% (the median by which the solid metals' calculated surface energies exceed their liquids' measured surface tensions), were 1.3 J/m² too high on average, and their differences hardly beat predicting none (1.15 against 1.26 J/m²). The work functions of 41 faces, nearly all of elements, were 0.31 eV off, and 0.11 eV too low on average. Works between other compounds, and the distance, are unchecked. About a fifth of the library was added after this comparison: most of its magnets, ordered alloys and semimetals, every crystal of over 24 atoms, and those with Pr, Nd or a noble gas.", "properties": {"work of separation": {"bar": "missed, with an error in a change of 1.18 J/m², against a bar of 0.45 and 1.44 for predicting no change", "least_change_taken_as_resolved": "1.45 J/m²"}, "contact potential": {"bar": "missed, with an error in a change of 0.41 eV, against a bar of 0.30 and 0.82 for predicting no change", "least_change_taken_as_resolved": "0.45 eV"}}}, "warnings": ["Nothing tests how far the two crystals would react in time, or whether this interface could be grown. Other faces, endings or oxygen contents can give very different values."], "caution": "Some of these results are doubtful; see the notes after them.", "substrate": {"formula": "W2C", "space_group": "Pbcn", "lattice_lengths_A": [4.705, 6.063, 5.194], "face": "(010)", "cells_in_the_ending": 1, "outer_planes_before_relaxing": "W₂C, W₂C at 1.6 Å", "on_the_relaxed_bare_face": "each element's outermost atom lies at a depth of 0.0 Å for C and 0.3 Å for W", "bare_work_function_eV": 4.73}, "film": {"formula": "Pd3S", "space_group": "Cmcm", "lattice_lengths_A": [7.367, 5.358, 6.299], "face": "(001)", "cells_in_the_ending": 1, "outer_planes_before_relaxing": "Pd, Pd₂S at 1.6 Å", "on_the_relaxed_bare_face": "each element's outermost atom lies at a depth of 0.0 Å for Pd and 0.2 Å for S", "note": "The lattice lengths are the unstrained crystal's, and the bare levels the strained film's.", "bare_work_function_eV": 4.97}, "fit": "4 cells of Pd₃S(001) on 3 of W₂C(010), with [010] along [001], in 73.3 Å² and 136 atoms; the film is strained by −3.1% and −4.2% in the plane and +7.4% along its normal", "values": {"work_of_separation_J_per_m2": 4.15, "shortest_distance_across_A": 2.06, "contact_potential_eV": 0.24}, "standard_errors": {"work_of_separation_J_per_m2": 0.16, "contact_potential_eV": 0.13, "shortest_distance_across_A": 0.01}, "definitions": {"work_of_separation_J_per_m2": "The energy to part the interface into two relaxed slabs, with the film still strained.", "shortest_distance_across_A": "The shortest distance between an atom of the substrate and one of the film.", "contact_potential_eV": "The film's work function less the substrate's, on the bare faces that join.", "standard_errors": "Rough allowances for tied endings, a field in a slab, charge in r²SCAN's bands or a semimetal's gap on the k-mesh. They aren't statistical, and leave out the method's own error."}, "search": ["the learned potential PET-MAD, with D3's dispersion, relaxed 32 placings of 4 pairs of endings, and has a work of separation of 3.95 J/m² for this one", "W₂C ends, before relaxing and in one cell of its face, in W₂C, W₂C at 1.6 Å", "Pd₃S ends, before relaxing and in one cell of its face, in Pd, Pd₂S at 1.6 Å"], "other_endings": ["in the same DFT with W₂C ending in W₂C, W₂C at 1.5 Å, which ranks 0.32 J/m² behind: contact potential +0.51 eV and work of separation 3.84 J/m², with a bare work function of 4.46 eV for W₂C and Pd–C nearest across (its joined cell's furthest atom, of Pd, moved 1.82 Å; less sure, for a rearranged joined cell, a rearranged bare slab and the start of a reaction or of mixing)", "in the same DFT with W₂C ending in W₂C, W₂C at 1.5 Å and Pd₃S ending in Pd₂S, Pd at 1.6 Å, which ranks 0.75 J/m² behind: contact potential +0.92 eV and work of separation 3.40 J/m², with a bare work function of 4.46 eV for W₂C, a bare work function of 5.38 eV for Pd₃S and Pd–C nearest across (its joined cell's furthest atom, of Pd, moved 1.34 Å; less sure, for a rearranged joined cell and the start of a reaction or of mixing)", "another pair of endings ties with the first, in this ranking or in the potential's alone, so its values could have come first"], "bonding": "shortest distance across 2.06 Å (Pd–C, the film's atom first); contacts within 1.17 times their covalent radii and 0.7 Å of both atoms' shortest: Pd–C 6.8 per nm² at 2.06–2.15 Å, S–W 2.7 per nm² at 2.36–2.41 Å, Pd–W 9.5 per nm² at 2.56–3.03 Å", "structure": {"cell_A": [[0.0, 5.194, 0.0], [-14.114, 0.0, 0.0], [0.0, 0.0, 38.4]], "symbols": "C W W W W C C W W W W C C W W W W C C W W W W C C W W W W C C W W W W C C W W W W C C W W W W C C W W W W C C W W W W C C W W W W C C W W W W C Pd Pd S Pd Pd Pd S Pd Pd Pd S Pd Pd Pd S Pd Pd Pd S Pd Pd Pd S Pd Pd Pd S Pd Pd Pd S Pd Pd Pd S Pd Pd Pd S Pd Pd Pd S Pd Pd Pd S Pd Pd Pd S Pd Pd Pd S Pd Pd Pd S Pd Pd Pd S Pd", "substrate_atoms": 72, "positions_from_the_learned_potential_A": [[-7.06, 3.9, 7.23], [-8.04, 2.19, 7.52], [-6.07, 0.4, 7.52], [-8.22, 4.77, 8.87], [-5.9, 3.01, 8.87], [-9.41, 1.29, 8.86], [-9.41, 3.89, 10.38], [-5.91, 0.43, 10.39], [-8.21, 2.17, 10.39], [-5.84, 3.02, 11.9], [-8.27, 4.77, 11.9], [-7.06, 1.3, 11.93], [-7.08, 3.89, 13.39], [-8.27, 2.17, 13.42], [-5.85, 0.41, 13.4], [-8.22, 4.75, 14.96], [-5.91, 3.02, 14.91], [-9.43, 1.29, 14.95], [-9.41, 3.9, 16.52], [-5.92, 0.39, 16.38], [-8.24, 2.16, 16.44], [-6.0, 2.97, 17.75], [-8.04, 4.71, 17.92], [-6.99, 1.22, 17.97], [-2.36, 3.9, 7.23], [-3.34, 2.19, 7.52], [-1.36, 0.4, 7.52], [-3.51, 4.77, 8.87], [-1.19, 3.01, 8.87], [-4.71, 1.29, 8.86], [-4.7, 3.89, 10.38], [-1.2, 0.43, 10.39], [-3.5, 2.17, 10.39], [-1.14, 3.02, 11.9], [-3.57, 4.77, 11.9], [-2.35, 1.3, 11.93], [-2.34, 3.9, 13.38], [-3.56, 2.18, 13.39], [-1.13, 0.43, 13.4], [-3.5, 4.76, 14.91], [-1.2, 3.03, 14.92], [-4.7, 1.29, 14.91], [-4.66, 3.92, 16.45], [-1.21, 0.43, 16.42], [-3.53, 2.16, 16.41], [-1.33, 3.05, 17.82], [-3.42, 4.72, 17.97], [-2.42, 1.31, 17.99], [-11.77, 3.9, 7.23], [-12.74, 2.19, 7.52], [-10.77, 0.4, 7.52], [-12.92, 4.77, 8.87], [-10.6, 3.01, 8.87], [-0.0, 1.29, 8.86], [-0.0, 3.89, 10.38], [-10.61, 0.43, 10.39], [-12.91, 2.17, 10.39], [-10.55, 3.02, 11.9], [-12.98, 4.77, 11.9], [-11.76, 1.3, 11.93], [-11.76, 3.9, 13.4], [-12.97, 2.18, 13.41], [-10.55, 0.42, 13.42], [-12.9, 4.78, 14.95], [-10.62, 3.03, 14.96], [-14.11, 1.31, 14.94], [-14.1, 3.91, 16.46], [-10.62, 0.43, 16.45], [-12.91, 2.19, 16.45], [-10.69, 3.07, 17.98], [-12.81, 4.78, 17.89], [-11.82, 1.37, 18.06], [-5.74, 1.62, 30.98], [-8.44, 1.62, 30.97], [-7.09, 4.96, 31.17], [-3.56, 0.85, 29.4], [-8.44, 0.05, 27.71], [-5.75, 0.05, 27.7], [-7.09, 1.91, 27.7], [-3.56, 0.86, 26.01], [-5.71, 1.69, 24.31], [-8.47, 1.63, 24.35], [-7.1, 5.05, 24.41], [-2.24, 0.6, 21.71], [-8.39, 5.05, 20.99], [-5.08, 0.7, 21.77], [-7.08, 1.71, 21.37], [-3.8, 2.2, 19.3], [-9.27, 4.22, 30.98], [-11.97, 4.22, 30.97], [-10.62, 2.36, 31.17], [-7.09, 3.45, 29.4], [-11.96, 2.65, 27.71], [-9.27, 2.65, 27.7], [-10.62, 4.5, 27.7], [-7.09, 3.46, 26.01], [-9.3, 4.23, 24.3], [-11.95, 4.21, 24.49], [-10.6, 2.3, 23.97], [-7.09, 3.5, 22.78], [-11.49, 3.07, 21.84], [-8.23, 2.2, 19.35], [-9.96, 3.49, 20.25], [-5.99, 3.63, 20.25], [-12.8, 1.62, 30.98], [-1.38, 1.62, 30.97], [-0.03, 4.96, 31.17], [-10.62, 0.85, 29.4], [-1.38, 0.05, 27.71], [-12.8, 0.05, 27.7], [-0.03, 1.91, 27.7], [-10.62, 0.86, 26.01], [-12.76, 1.62, 24.34], [-1.41, 1.7, 24.27], [-0.02, 5.04, 24.39], [-10.74, 0.51, 22.44], [-0.98, 0.45, 19.21], [-12.95, 5.01, 20.7], [-0.14, 1.61, 21.41], [-10.52, 0.39, 19.34], [-2.21, 4.22, 30.98], [-4.91, 4.22, 30.97], [-3.56, 2.36, 31.17], [-0.03, 3.45, 29.4], [-4.91, 2.65, 27.71], [-2.22, 2.65, 27.7], [-3.56, 4.5, 27.7], [-0.03, 3.46, 26.01], [-2.22, 4.34, 24.28], [-4.89, 4.33, 24.42], [-3.55, 2.46, 24.32], [-14.08, 3.5, 22.73], [-3.72, 3.1, 22.12], [-1.45, 3.26, 20.45], [-3.82, 4.61, 20.32], [-13.09, 2.46, 19.44]], "relaxed_positions_A": [[-7.06, 3.9, 7.23], [-8.04, 2.19, 7.52], [-6.07, 0.4, 7.52], [-8.22, 4.77, 8.87], [-5.9, 3.01, 8.87], [-9.41, 1.29, 8.86], [-9.41, 3.89, 10.38], [-5.91, 0.43, 10.39], [-8.21, 2.17, 10.39], [-5.84, 3.02, 11.9], [-8.27, 4.77, 11.9], [-7.06, 1.3, 11.93], [-7.08, 3.9, 13.39], [-8.26, 2.17, 13.42], [-5.86, 0.41, 13.41], [-8.21, 4.77, 14.98], [-5.9, 3.01, 14.92], [-9.42, 1.29, 14.95], [-9.41, 3.91, 16.52], [-5.91, 0.38, 16.39], [-8.26, 2.16, 16.48], [-5.98, 2.97, 17.78], [-8.06, 4.72, 17.92], [-6.99, 1.23, 17.99], [-2.36, 3.9, 7.23], [-3.34, 2.19, 7.52], [-1.36, 0.4, 7.52], [-3.51, 4.77, 8.87], [-1.19, 3.01, 8.87], [-4.71, 1.29, 8.86], [-4.7, 3.89, 10.38], [-1.2, 0.43, 10.39], [-3.5, 2.17, 10.39], [-1.14, 3.02, 11.9], [-3.57, 4.77, 11.9], [-2.35, 1.3, 11.93], [-2.34, 3.89, 13.38], [-3.56, 2.18, 13.4], [-1.14, 0.41, 13.4], [-3.5, 4.77, 14.92], [-1.21, 3.02, 14.95], [-4.7, 1.29, 14.92], [-4.65, 3.92, 16.47], [-1.18, 0.42, 16.44], [-3.52, 2.18, 16.42], [-1.31, 3.04, 17.85], [-3.4, 4.69, 17.99], [-2.39, 1.3, 18.0], [-11.77, 3.9, 7.23], [-12.74, 2.19, 7.52], [-10.77, 0.4, 7.52], [-12.92, 4.77, 8.87], [-10.6, 3.01, 8.87], [-0.0, 1.29, 8.86], [-0.0, 3.89, 10.38], [-10.61, 0.43, 10.39], [-12.91, 2.17, 10.39], [-10.55, 3.02, 11.9], [-12.98, 4.77, 11.9], [-11.76, 1.3, 11.93], [-11.75, 3.9, 13.39], [-12.96, 2.19, 13.42], [-10.56, 0.42, 13.42], [-12.9, 4.78, 14.95], [-10.62, 3.02, 14.97], [-14.11, 1.31, 14.94], [-14.11, 3.9, 16.46], [-10.6, 0.42, 16.47], [-12.92, 2.2, 16.44], [-10.68, 3.05, 17.98], [-12.83, 4.79, 17.89], [-11.84, 1.36, 18.09], [-5.73, 1.58, 30.97], [-8.43, 1.58, 30.97], [-7.08, 4.92, 31.17], [-3.55, 0.81, 29.39], [-8.43, 0.01, 27.7], [-5.74, 0.01, 27.69], [-7.08, 1.86, 27.7], [-3.56, 0.82, 26.01], [-5.69, 1.67, 24.32], [-8.47, 1.63, 24.34], [-7.09, 5.03, 24.43], [-2.32, 0.66, 21.74], [-8.36, 5.01, 20.92], [-5.1, 0.76, 21.78], [-7.13, 1.7, 21.36], [-3.83, 2.13, 19.28], [-9.26, 4.17, 30.97], [-11.96, 4.17, 30.97], [-10.61, 2.32, 31.17], [-7.08, 3.41, 29.39], [-11.96, 2.61, 27.7], [-9.27, 2.61, 27.69], [-10.61, 4.46, 27.7], [-7.08, 3.42, 26.01], [-9.29, 4.23, 24.31], [-11.95, 4.22, 24.44], [-10.6, 2.3, 24.0], [-7.08, 3.48, 22.78], [-11.53, 3.09, 21.82], [-8.24, 2.24, 19.33], [-9.99, 3.48, 20.25], [-5.96, 3.6, 20.26], [-12.79, 1.58, 30.97], [-1.37, 1.58, 30.97], [-0.03, 4.92, 31.17], [-10.61, 0.81, 29.39], [-1.37, 0.01, 27.7], [-12.79, 0.01, 27.69], [-0.02, 1.86, 27.7], [-10.61, 0.82, 26.01], [-12.75, 1.62, 24.33], [-1.41, 1.69, 24.29], [-0.02, 5.01, 24.38], [-10.69, 0.51, 22.43], [-0.98, 0.45, 19.22], [-12.93, 5.07, 20.7], [-0.21, 1.61, 21.34], [-10.51, 0.39, 19.33], [-2.2, 4.17, 30.97], [-4.9, 4.17, 30.97], [-3.55, 2.32, 31.17], [-0.03, 3.41, 29.39], [-4.9, 2.61, 27.7], [-2.21, 2.61, 27.69], [-3.55, 4.46, 27.7], [-0.03, 3.42, 26.01], [-2.2, 4.31, 24.28], [-4.91, 4.29, 24.47], [-3.55, 2.42, 24.28], [-14.09, 3.46, 22.71], [-3.79, 3.21, 22.08], [-1.53, 3.31, 20.45], [-3.88, 4.7, 20.3], [-13.07, 2.51, 19.43]], "largest_force_eV_per_A": 0.054}, "notes_on_the_results": {"warnings": ["The joined cell has rearranged, moving an atom of Pd in Pd₃S by 1.9 Å, and another search could end elsewhere.", "The crystals have begun to react or mix, and the values include that. These atoms have lost at least half of their shortest bonds to their own crystal, and are bonded to the other: 1 Pd of Pd₃S (from S to W).", "Alone, the slab of Pd₃S has rearranged, moving an atom of Pd by 2.2 Å. Its bare levels are that slab's, and the work is measured against it.", "In the joined cell, through much of the slab of Pd₃S, some distances between neighbours have changed by about 0.8 Å beyond any strain, so it may no longer have the structure that is named."]}, "run_times": ["structure search with the learned potential PET-MAD and D3 (136 atoms): 447 s on 16 vCPUs (AMD EPYC).", "r²SCAN+rVV10 relaxation of a slab in our DFT code, 7 runs (64 to 136 atoms): 41 to 908 s each on 16 vCPUs (AMD EPYC, Intel Xeon).", "r²SCAN+rVV10 single point of a slab in our DFT code, 7 runs (64 to 136 atoms): 31 to 255 s each on 16 vCPUs (AMD EPYC, Intel Xeon)."]}